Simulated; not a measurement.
{"formula": "Pd3Sb", "space_group": "Pmmn", "property": "orbital make-up of the electronic states", "method": {"name": "r²SCAN, with Löwdin's projections of the states", "program": "our DFT code", "known_error": "In our tests on 61 crystals, our DFT code and VASP agreed within 0.05 eV on a centre and 1 point on a share nine times in ten, but another choice of orbitals often changes a share by 10 to 60% of itself, and typically moves a centre by 0.1 eV, or by 0.3 for an early metal's d and 0.7 for a metal's p."}, "notes": ["Our DFT code projects the states on free atoms' orbitals, made orthogonal by Löwdin's method, and our own script averages over energy, so counts and shares are approximate.", "A shell's centre is the mean energy of the middle 80% of its filled states, over all its element's atoms, and its marks are the means around their 10% and 90% points. Its count includes its share of the bonds, so a formally empty shell has one too.", "Energies are from the Fermi level, and states are counted down to −12 eV, or −17 for Sb 5s and Sb 5p. A shell may have gaps between its marks, so its centre is a mean and needn't be a level. Weight in a distant band can pull a mark far out, and the centre too.", "Densities of states are of both spins, and are converged to about 5%, except beside narrow peaks and in dips. Those at the Fermi level are averaged over about 0.1 eV, so beside a steep edge they take in its tail.", "The rest of the states lies in shells that aren't named, such as most elements' outer s, or in no orbital, as between the atoms. Most metals' empty p shells aren't projected on, so their neighbours' counts and shares take in part of that weight.", "These states are calculated without spin–orbit coupling, which would split Sb 5p."], "structure": {"origin_choice": 2, "cell": {"a": 4.625, "b": 5.725, "c": 4.903}, "sites": [["Pd", "2a", 0.25, 0.25, 0.1706], ["Pd", "4e", 0.25, 0.0005, 0.6766], ["Sb", "2b", 0.25, 0.75, 0.192]], "relaxed_in": "r²SCAN", "starting_structure": "a calculated one from the Alexandria database"}, "values": {"filled_shells": {"Pd 4d": {"electrons_per_atom": 9.4, "centre_eV": -2.94, "lower_mark_eV": -5.1, "upper_mark_eV": -1.1}, "Sb 5s": {"electrons_per_atom": 1.6, "centre_eV": -10.26, "lower_mark_eV": -11.4, "upper_mark_eV": -2.7}, "Sb 5p": {"electrons_per_atom": 3.2, "centre_eV": -4.62, "lower_mark_eV": -6.4, "upper_mark_eV": -0.9}}, "states_at_the_fermi_level_per_eV_per_atom": 0.51, "mean_states_per_eV_per_atom_in_ranges_from_the_fermi_level": {"−1.5 to 0 eV": 0.93, "−0.3 to 0 eV": 0.48, "0 to 0.3 eV": 0.5, "0 to 1.5 eV": 0.38}, "shares_at_the_fermi_level_percent": {"Pd 4d": 58, "Sb 5p": 25, "Sb 5s": 6, "the rest": 11}, "states_at_the_fermi_level_per_eV_per_atom_of_its_element": {"Pd 4d": 0.39, "Sb 5s": 0.13, "Sb 5p": 0.51}}, "ground_state": {"method": "r²SCAN", "program": "our DFT code", "energy_above_hull_meV_per_atom": 40, "magnetic_order": "none"}, "notes_on_the_results": {"notes": ["Within 1.5 eV of the Fermi level the density of states, per eV and atom and averaged over about 0.1 eV, is highest (1.74) at −1.05 eV. Within 1.5 eV of the Fermi level it is lowest (0.26) at +1.15 eV."]}, "run_times": {"this_property": ["Our DFT code, r²SCAN single point with density of states (8 atoms, 336 k-points, 2,352-point k-mesh for the density of states): 23 s on 16 vCPUs (AMD EPYC)."]}}